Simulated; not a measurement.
{"series": "recombinative desorption, as the face changes (reaction: Br* + H* → HBr(g); crystal: diamond; cover of the other sites: H)", "what_changes": "the face", "about": "These values are gathered from the members' own records, and the series may have further members that aren't given here. A pair of members is compared in the methods that have both. The methods disagree on it if two put it in opposite orders, each by more than any stated margin, and it's otherwise too close to tell if one is within that margin. Signs are counted likewise. A percentage is null where the mean size is within the margin. Agreement between methods doesn't show that they're right.", "quantities": [{"quantity": "the largest rise on the whole way from the reactants to the products, any desorption included, in eV", "methods_and_checks": ["Plane-wave PAW DFT on slabs in the DFT code, with no zero-point terms. A learned potential proposed the structures, r²SCAN+rVV10 converged them, and any other method is a single point on those. This sort of step missed our check against measurements. Against 6 measured barriers to the desorption of H₂ from Si, Ge and diamond, and of HCl and HBr from Ge, with zero-point terms added and the lowest of our mechanisms for each, r²SCAN+rVV10 was off by 0.33 eV on average (15% of their mean size), and too high in 4. On the same structures the error was 0.34 eV (15%) in HSE06-D3(BJ), 0.43 eV (19%) in rev-vdW-DF2, 0.49 eV (21%) in RPBE. Of 8 differences over 0.3 eV between those cases, r²SCAN+rVV10 had the right sign in 8, and was off by 0.63 eV (39%) on average. Most of the references rest on desorption peaks with an assumed prefactor, and are uncertain by about 15%. The largest misses, on diamond, are each for one mechanism. RPBE has no dispersion term, so can put a state that dispersion binds, as it does a large adsorbed molecule, far too high. The methods' agreement is therefore also counted without it. A value “on a cluster” is a hybrid's on the slab, corrected to the named method on a cluster that is cut from it, and so isn't independent of that hybrid's."], "members": [{"member": "(001)-2×1, at the two atoms of one dimer (C–Br and C–H)", "note": "Its own record lists a doubt.", "r²SCAN+rVV10": 3.28, "CCSD(T) on a cluster": 3.22, "HSE06-D3(BJ)": 3.4, "rev-vdW-DF2": 3.06, "RPBE": 2.41, "ωB97M-V": 3.36}, {"member": "(110), at two bonded surface atoms (C–Br and C–H)", "note": "Its own record lists a doubt.", "r²SCAN+rVV10": 2.51, "HSE06-D3(BJ)": 2.65, "rev-vdW-DF2": 2.43, "RPBE": 1.75, "ωB97M-V": 2.71}], "agreement": {"margin": 0.03, "all methods but CCSD(T) on a cluster and RPBE": {"on_each_member's_sign": {"agree": 2, "disagree": 0}, "on_each_pair's_order": {"agree": 1, "disagree": 0}}, "all methods": {"on_each_member's_sign": {"agree": 2, "disagree": 0}, "on_each_pair's_order": {"agree": 1, "disagree": 0}}, "HSE06-D3(BJ) against r²SCAN+rVV10": {"on_each_member's_sign": {"agree": 2, "disagree": 0}, "on_each_pair's_order": {"agree": 1, "disagree": 0}, "mean_difference": 0.13, "mean_absolute_difference_as_percent_of_the_mean_size": 4.5, "mean_absolute_difference_in_changes_between_members_as_percent_of_their_mean_size": 2.6}, "rev-vdW-DF2 against r²SCAN+rVV10": {"on_each_member's_sign": {"agree": 2, "disagree": 0}, "on_each_pair's_order": {"agree": 1, "disagree": 0}, "mean_difference": -0.15, "mean_absolute_difference_as_percent_of_the_mean_size": 5.2, "mean_absolute_difference_in_changes_between_members_as_percent_of_their_mean_size": 18.2}, "ωB97M-V against r²SCAN+rVV10": {"on_each_member's_sign": {"agree": 2, "disagree": 0}, "on_each_pair's_order": {"agree": 1, "disagree": 0}, "mean_difference": 0.14, "mean_absolute_difference_as_percent_of_the_mean_size": 4.8, "mean_absolute_difference_in_changes_between_members_as_percent_of_their_mean_size": 15.6}, "RPBE against r²SCAN+rVV10": {"on_each_member's_sign": {"agree": 2, "disagree": 0}, "on_each_pair's_order": {"agree": 1, "disagree": 0}, "mean_difference": -0.815, "mean_absolute_difference_as_percent_of_the_mean_size": 28.2, "mean_absolute_difference_in_changes_between_members_as_percent_of_their_mean_size": 14.3}}}, {"quantity": "the reaction energy, in eV", "methods_and_checks": ["Plane-wave PAW DFT on slabs in the DFT code, with no zero-point terms. A learned potential proposed the structures, r²SCAN+rVV10 converged them, and any other method is a single point on those. This sort of step missed our check against measurements. Against 6 measured barriers to the desorption of H₂ from Si, Ge and diamond, and of HCl and HBr from Ge, with zero-point terms added and the lowest of our mechanisms for each, r²SCAN+rVV10 was off by 0.33 eV on average (15% of their mean size), and too high in 4. On the same structures the error was 0.34 eV (15%) in HSE06-D3(BJ), 0.43 eV (19%) in rev-vdW-DF2, 0.49 eV (21%) in RPBE. Of 8 differences over 0.3 eV between those cases, r²SCAN+rVV10 had the right sign in 8, and was off by 0.63 eV (39%) on average. Most of the references rest on desorption peaks with an assumed prefactor, and are uncertain by about 15%. The largest misses, on diamond, are each for one mechanism. RPBE has no dispersion term, so can put a state that dispersion binds, as it does a large adsorbed molecule, far too high. The methods' agreement is therefore also counted without it. A value “on a cluster” is a hybrid's on the slab, corrected to the named method on a cluster that is cut from it, and so isn't independent of that hybrid's."], "members": [{"member": "(001)-2×1, at the two atoms of one dimer (C–Br and C–H)", "note": "Its own record lists a doubt.", "r²SCAN+rVV10": 3.28, "CCSD(T) on a cluster": 3.22, "HSE06-D3(BJ)": 3.4, "rev-vdW-DF2": 3.06, "RPBE": 2.41, "ωB97M-V": 3.36}, {"member": "(110), at two bonded surface atoms (C–Br and C–H)", "note": "Its own record lists a doubt.", "r²SCAN+rVV10": 2.51, "HSE06-D3(BJ)": 2.65, "rev-vdW-DF2": 2.43, "RPBE": 1.75, "ωB97M-V": 2.71}], "agreement": {"margin": 0.03, "all methods but CCSD(T) on a cluster and RPBE": {"on_each_member's_sign": {"agree": 2, "disagree": 0}, "on_each_pair's_order": {"agree": 1, "disagree": 0}}, "all methods": {"on_each_member's_sign": {"agree": 2, "disagree": 0}, "on_each_pair's_order": {"agree": 1, "disagree": 0}}, "HSE06-D3(BJ) against r²SCAN+rVV10": {"on_each_member's_sign": {"agree": 2, "disagree": 0}, "on_each_pair's_order": {"agree": 1, "disagree": 0}, "mean_difference": 0.13, "mean_absolute_difference_as_percent_of_the_mean_size": 4.5, "mean_absolute_difference_in_changes_between_members_as_percent_of_their_mean_size": 2.6}, "rev-vdW-DF2 against r²SCAN+rVV10": {"on_each_member's_sign": {"agree": 2, "disagree": 0}, "on_each_pair's_order": {"agree": 1, "disagree": 0}, "mean_difference": -0.15, "mean_absolute_difference_as_percent_of_the_mean_size": 5.2, "mean_absolute_difference_in_changes_between_members_as_percent_of_their_mean_size": 18.2}, "ωB97M-V against r²SCAN+rVV10": {"on_each_member's_sign": {"agree": 2, "disagree": 0}, "on_each_pair's_order": {"agree": 1, "disagree": 0}, "mean_difference": 0.14, "mean_absolute_difference_as_percent_of_the_mean_size": 4.8, "mean_absolute_difference_in_changes_between_members_as_percent_of_their_mean_size": 15.6}, "RPBE against r²SCAN+rVV10": {"on_each_member's_sign": {"agree": 2, "disagree": 0}, "on_each_pair's_order": {"agree": 1, "disagree": 0}, "mean_difference": -0.815, "mean_absolute_difference_as_percent_of_the_mean_size": 28.2, "mean_absolute_difference_in_changes_between_members_as_percent_of_their_mean_size": 14.3}}}]}